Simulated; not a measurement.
{"property": "capture of carriers at a defect's level", "host": "4H-SiC", "formula": "SiC", "space_group": "P6_3mc", "defect": "a vacancy of Si", "symbol": "v_Si", "level": "(-2/-3)", "lies_on": "the quasi-cubic site of Si", "series": ["Capture at the levels of v_Si in 4H-SiC", "Capture at the (-2/-3) level of v_Si in 4H-SiC, alone and with a neighbouring defect", "Capture at the (-2/-3) level of defects on a site of Si in 4H-SiC", "Capture at the (-2/-3) level of a vacancy on a group-IV site, in several hosts"], "method": "Every value is calculated by DFT, and not measured, in our plane-wave PAW DFT code. Each is under its method's name: the screened hybrid HSE06; DD-r²SCAN, which is r²SCAN with a share of 1/ε∞ = 0.151 of unscreened exact exchange; the middle-range hybrid HISS; or plain r²SCAN, whose gap is too narrow. The cell has 160 sites, on r²SCAN's lattice, with a shifted 2×2×2 k-mesh and smooth cutoffs centred on 390 eV (HSE06, DD-r²SCAN, HISS and r²SCAN). Each charge's start came from a search of many sites, shapes and spins in r²SCAN and HSE06, on an earlier build. HSE06 relaxed those starts. To find two states that a downhill path joins, one charge's structure is then given the other charge and relaxed. Each method relaxed both states at those spins, and followed each along the line through the minima, with closed shells kept unpolarised. Lower electronic states were searched for at both minima's structures, and not at the other points. The points take a looser SCF tolerance than the default, which moved a test's energy by under 0.2 meV. Where the carrier leaves its orbital on the defect, the difference of the two curves is extended as a straight line. Levels have Kumagai and Oba's correction (Phys. Rev. B 89, 195205), and count from that method's own band edges. The ions beyond the cell are added, as a second vibration that a point charge displaces, to the relaxation energies, Huang–Rhys factors, light, barriers and cross-sections. Cross-sections follow Alkauskas, Yan and Van de Walle (Phys. Rev. B 90, 075202), on each method's anharmonic curves. All take HSE06's electron–phonon coupling with the bands within 26 meV of the edge, uncorrected for the cell's charge, and a point charge's Sommerfeld factor at HSE06's harmonic mean mass. That analysis is by our own code. There is no spin–orbit coupling, dispersion term, vibrational entropy or narrowing of the gap by vibrations.", "lab_check": {"result": "This kind missed most of the marks that were set before it was compared with measurements. Only its levels passed. The figures are HSE06's, mostly for Si, Ge and GaN, and no gate oxide or silicon nitride was checked.", "levels": "Passed in HSE06 and DD-r²SCAN, and missed in the other two. 55 of 57 were found, and missed by 0.13 eV on average (10% of the gap), and by up to 0.67. DD-r²SCAN's missed by 0.13, HISS's by 0.18 and r²SCAN's by 0.28. Differences within a host missed by 0.14 eV, which is 90% of their mean size, though those over 0.2 eV had the right sign in 93% of pairs. The only three in oxides (Ga₂O₃ and ZnO) were all about 0.4 eV too shallow (34 to 71% of their depth). HSE06's gaps of GaN and AlN are 8% too narrow, and the other hybrids' 5 to 16% too wide. Oxides' gaps may be further off.", "relaxation_energies": "Missed. 20 were too large by 0.17 eV on average (53% of the measured mean), as an offset and not a factor, and the other hybrids' were larger still. In GaN about 0.07 eV of that comes from how the measured ones are defined. Changes within a host were good to 28%, and those over 0.1 eV had the right sign in 96% of pairs. Ten phonon energies were 37% too low, largely as they leave out the ions beyond the cell.", "light": "Missed. All 16 energies were too low, by 0.45 eV on average (17%; DD-r²SCAN's missed by 12% and HISS's by 11%) and by up to 1.3 in ZnO, though changes over 0.2 eV within a host all had the right sign. Ten widths in GaN were within 11% on average, but their order was unreliable.", "cross_sections": "Missed badly. 30 of 44 got a value. The 16 that release under three times their relaxation energy were off by a median factor of 10, and by up to 10⁵. The other 14 were off by a median factor of about 6,000, and by up to 10¹⁰ or more, nearly all too low, as were all 7 at attractive centres.", "barriers": "Missed. The cross-sections' own had a value for only 11, which missed by 0.02 eV on average, or as much as their size. Of the 16 classical barriers on the curves, 8 were under 0.1 eV, and the rest were 0.12 to 2.3 eV. So a high barrier or a small cross-section here doesn't show that the real capture is slow."}, "known_error": "A random sample, of 69 levels of 25 defects, was repeated in HSE06 in a cell about twice as large, at one k-point. In gaps over 2 eV the levels moved by 0.3% of the gap on average, the relaxation energies by 1.5% of their mean and the barriers by 5% of theirs. In narrower gaps those were 1.3%, 7% and 27%, the last mostly in a few cases. Cross-sections typically moved under twofold, but at worst by over 10⁵ (in Ge). By the later, fuller set of those repeats, about one in nine distances between the minima, and one in seven Huang–Rhys factors, moved by 10% or more. Searching 26 crossings in all coordinates changed their barriers by about 20% of their mean, and lowered 5 by over 0.1 eV. In a small cell, VASP's HSE06 repeated 172 sums of the two relaxation energies to 0.3% of their mean in the wider gaps, and to 0.5% in the narrower. In one more it ended in another electronic state, and was 55% higher. A barrier that rests on an extended curve is rough. Searching 61 defects again, with three times the random moves, found a lower state at 7 of their 183 stable charges (4%).", "definitions": "Q is the mass-weighted distance along the straight line from the higher charge's minimum (x = 0) to the lower's (x = 1). A charge's relaxation energy is its energy at the other's structure above its own minimum. Its phonon energy is from the cell's curvature along Q about that minimum, and its Huang–Rhys factor counts the phonons in its relaxation. A barrier on the curves is the least classical energy at which the two states meet, with the carrier at its band's edge. Tunnelling or a crossing off the line can make a real activation energy far lower, and a repulsive centre's field adds to it. Marcus's is (released − λ)²/4λ, for the mean relaxation energy λ, where the two are within twofold. A capture is inverted if it releases more than the final charge's relaxation energy. Light's energies are vertical ones, between the level and that band's edge. They're given where they lie in the gap and both charges keep the carrier on the defect, and don't show that it glows. A width is at half height, for a Gaussian. It takes one vibration along the line for all those in the cell, and so is narrower than they would give wherever soft and stiff ones both take part. A cross-section is for direct capture by many phonons alone, into one final structure, and is the coefficient over √(3kT/m), with the density-of-states mass. It leaves out capture through excited or hydrogen-like states, other vibrations, Auger capture and light, so a real one can be far larger. The carrier is taken to be in its band, though many oxides trap holes by themselves. A host's atom between the sites, with an empty site beside it, has sometimes just swung aside by about 1 Å, with its bonds whole. A small v is a vacancy.", "notes_with_values_in_HSE06_unless_they_name_another_method": ["Some of these results are doubtful; see the notes after them."], "band_gap_eV": {"HSE06": 3.14, "DD-r²SCAN": 3.5, "HISS": 3.68, "r²SCAN": 2.61}, "level_above_valence_band_eV": {"HSE06": 2.68, "DD-r²SCAN": 2.87, "HISS": 3.06, "r²SCAN": 2.34}, "distance_between_the_minima_u½Å": {"HSE06": 0.7, "DD-r²SCAN": 0.73, "HISS": 0.77, "r²SCAN": 0.64}, "longest_move_of_an_atom_Å": {"HSE06": 0.07, "DD-r²SCAN": 0.07, "HISS": 0.08, "r²SCAN": 0.06}, "part_of_each_relaxation_energy_from_ions_beyond_the_cell_eV": 0.09, "states": [{"charge": -2, "net_spin_μB": 2, "structure_in_HSE06": "A 4-fold site of Si is empty.", "relaxation_energy_eV": {"HSE06": 0.33, "DD-r²SCAN": 0.36, "HISS": 0.43, "r²SCAN": 0.29}, "phonon_energy_meV": {"HSE06": 65, "DD-r²SCAN": 66, "HISS": 69, "r²SCAN": 64}, "Huang_Rhys_factor": {"HSE06": 4.5, "DD-r²SCAN": 4.9, "HISS": 5.7, "r²SCAN": 3.8}}, {"charge": -3, "net_spin_μB": 1, "structure_in_HSE06": "A 4-fold site of Si is empty.", "relaxation_energy_eV": {"HSE06": 0.33, "DD-r²SCAN": 0.37, "HISS": 0.44, "r²SCAN": 0.26}, "phonon_energy_meV": {"HSE06": 69, "DD-r²SCAN": 70, "HISS": 72, "r²SCAN": 66}, "Huang_Rhys_factor": {"HSE06": 4.2, "DD-r²SCAN": 4.7, "HISS": 5.6, "r²SCAN": 3.4}}], "electron_capture": {"reaction": "v_Si(-2) + e⁻ → v_Si(-3)", "centre": "repulsive", "energy_released_eV": {"HSE06": 0.46, "DD-r²SCAN": 0.63, "HISS": 0.62, "r²SCAN": 0.27}, "barrier_rests_on_an_extended_curve_in": "HSE06, DD-r²SCAN and HISS", "barrier_on_the_curves_eV": {"HSE06": 0.01, "DD-r²SCAN": 0.06, "HISS": 0.02, "r²SCAN": 0.0}, "Marcus's_barrier_eV": {"HSE06": 0.01, "DD-r²SCAN": 0.05, "HISS": 0.02, "r²SCAN": 0.0}, "emitted_light_eV": {"HSE06": 0.13, "DD-r²SCAN": 0.27, "HISS": 0.19}, "absorbed_light_that_frees_the_carrier_eV": {"HSE06": 0.79, "DD-r²SCAN": 1.0, "HISS": 1.06, "r²SCAN": 0.56}, "doubts_on_the_cross_section": "The coupling was taken at a minimum beyond the stretch over which the curves follow one orbital, so it may be another orbital's.", "direct_multiphonon_cross_section_at_300_K_cm²": {"HSE06": 1.1e-20, "DD-r²SCAN": 5.9e-21, "HISS": 1e-20, "r²SCAN": 1.3e-20}, "its_range_among_the_hybrids_in_decades": 0.3, "in_HSE06": {"coupling_eV_per_u½Å": 0.0061, "coupling_taken_at": "v_Si(-3)", "Sommerfeld_factor_at_300_K": 0.00034, "coefficient_at_300_K_cm³_per_s": 2.2e-13, "cross_section_cm²": {"150 K": 9.7e-22, "450 K": 3.3e-20}, "its_activation_energy_near_300_K_eV": 0.08}}, "hole_capture": {"reaction": "v_Si(-3) + h⁺ → v_Si(-2)", "centre": "attractive", "energy_released_eV": {"HSE06": 2.68, "DD-r²SCAN": 2.87, "HISS": 3.06, "r²SCAN": 2.34}, "barrier_rests_on_an_extended_curve_in": "HSE06, DD-r²SCAN, HISS and r²SCAN", "barrier_on_the_curves_eV": {"HSE06": "over 2.5", "DD-r²SCAN": "over 2.5", "HISS": "over 2.5", "r²SCAN": "over 2.5"}, "Marcus's_barrier_eV": {"HSE06": "over 2.5", "DD-r²SCAN": "over 2.5", "HISS": "over 2.5", "r²SCAN": "over 2.5"}, "emitted_light_eV": {"HSE06": 2.35, "DD-r²SCAN": 2.5, "HISS": 2.63, "r²SCAN": 2.05}, "its_width_at_0_K_eV": {"DD-r²SCAN": 0.39, "HISS": 0.43, "r²SCAN": 0.34}, "absorbed_light_that_frees_the_carrier_eV": {"HSE06": 3.01, "DD-r²SCAN": 3.23, "HISS": 3.49, "r²SCAN": 2.6}, "doubts_on_the_cross_section": "In HSE06 the capture releases over three times its relaxation energy, where one vibration gives far too little, and other routes usually take over. The coupling was taken at a minimum beyond the stretch over which the curves follow one orbital, so it may be another orbital's. An attractive centre often captures much faster through its hydrogen-like states.", "direct_multiphonon_cross_section_at_300_K_cm²": {"HSE06": "under 1e-24", "DD-r²SCAN": "under 1e-24", "HISS": "under 1e-24", "r²SCAN": "under 1e-24"}, "in_HSE06": {"coupling_eV_per_u½Å": 0.023, "coupling_taken_at": "v_Si(-2)", "Sommerfeld_factor_at_300_K": 40.0}}, "agreement_between_methods": {"the_level_lies": {"in the gap's upper half": "HSE06, DD-r²SCAN, HISS and r²SCAN"}, "the_lower_barrier_on_the_curves_is": {"the electron's": "HSE06, DD-r²SCAN, HISS and r²SCAN"}, "the_electron's_capture_is": {"inverted": "HSE06, DD-r²SCAN, HISS and r²SCAN"}, "the_hole's_capture_is": {"inverted": "HSE06, DD-r²SCAN, HISS and r²SCAN"}, "range_of_λ_among_the_hybrids_as_percent_of_its_mean": 28}, "atoms_in_HSE06": {"orbital_that_takes_the_carrier": "By Löwdin's projections at x = 0.5 and one k-point, which can make like atoms differ, it has 49% on C4 (mostly p), 13% on C2 (mostly p) and 6% on C1 (mostly p), and 5% on the half of the atoms that is furthest from the defect.", "bonds_and_near_distances_that_change_most_Å_from_-2_to_-3": ["Si3–C4 1.839 → 1.778", "Si2–C4 1.832 → 1.774", "C4–Si1 1.833 → 1.784", "C2–C4 3.369 → 3.403", "C1–C2 3.353 → 3.384", "C1–C4 3.357 → 3.386", "C5–Si3 1.880 → 1.908", "C7–Si2 1.882 → 1.906", "C6–Si1 1.884 → 1.907"], "shortest_distances_between_a_vacancy's_neighbours_Å": ["C–C 3.36 → 3.38 (3.08 in the perfect crystal)", "C–C 3.35 → 3.38 (3.08 in the perfect crystal)", "C–C 3.36 → 3.39 (3.08 in the perfect crystal)", "C–C 3.37 → 3.39 (3.08 in the perfect crystal)", "C–C 3.37 → 3.40 (3.08 in the perfect crystal)", "C–C 3.40 → 3.39 (3.08 in the perfect crystal)"], "columns": "atom | place at x = 0, in Å from the defect's middle | move to x = 1, in Å | moments at x = 0 and 1, in μB | Bader charges likewise", "nearest_atoms": ["C1 | -0.02 -0.01 2.03 | 0.02 0.00 0.03 | 0.07 0.02 | -2.73 -2.77", "C2 | 1.67 0.96 -0.70 | 0.03 0.00 0.00 | 0.14 0.03 | -2.68 -2.77", "C3 | 0.00 -1.96 -0.70 | 0.00 -0.01 0.00 | 0.53 0.55 | -2.30 -2.29", "C4 | -1.70 0.98 -0.70 | 0.00 -0.02 0.00 | 0.53 0.04 | -2.30 -2.76", "Si1 | -1.52 2.66 0.01 | -0.02 -0.06 -0.03 | 0.05 0.01 | 2.88 2.87", "Si2 | -3.07 -0.01 0.01 | 0.02 0.04 -0.03 | 0.05 0.00 | 2.87 2.88", "Si3 | -1.53 0.89 -2.52 | -0.02 0.00 0.06 | 0.05 0.01 | 2.86 2.86", "C5 | 0.00 0.00 -3.15 | -0.01 0.01 0.00 | 0.03 0.01 | -2.85 -2.86", "C6 | -1.54 2.67 1.89 | 0.00 -0.01 -0.01 | 0.00 0.00 | -2.87 -2.87", "C7 | -3.08 -0.01 1.90 | 0.00 0.00 -0.01 | 0.00 0.00 | -2.87 -2.87"]}, "curves_in_HSE06": {"columns": "x | Q in u½Å | the cell's energy in eV above its own minimum, of v_Si(-2) | of v_Si(-3). Brackets mark a point that the curve leaves out, as one charge's electrons are changing their state there or before it, and a dash one that wasn't obtained.", "points": ["-3.34 | -2.34 | 2.584 | –", "-2.42 | -1.69 | 1.389 | –", "-1.56 | -1.09 | 0.593 | –", "-0.75 | -0.52 | 0.138 | (0.461)", "0.00 | 0.00 | 0.000 | (0.236)", "0.25 | 0.18 | 0.016 | 0.144", "0.50 | 0.35 | 0.062 | 0.066", "0.75 | 0.53 | 0.140 | 0.017", "1.00 | 0.70 | (0.244) | 0.000", "1.72 | 1.21 | (0.519) | 0.151", "2.43 | 1.70 | – | 0.614", "3.13 | 2.19 | – | 1.413", "3.85 | 2.70 | – | 2.614"]}, "host_crystal": {"primitive_cell_Å": ["3.0779 0.0000 0.0000", "-1.5390 2.6655 0.0000", "0.0000 0.0000 10.0772"], "supercell_matrix": [[0, 4, 0], [2, -1, -1], [-5, -2, 0]], "nearest_image_Å": 12.3, "means_over_directions_in_r²SCAN": {"optical_permittivity": 6.64, "static_permittivity": 10.0, "mean_longitudinal_optical_phonon_meV": 121}, "masses_of_one_band_and_valley_in_HSE06": {"electron": {"density_of_states": 0.35, "harmonic_mean": 0.34}, "hole": {"density_of_states": 1.6, "harmonic_mean": 0.68}}}, "notes_on_the_results": {"notes_with_values_in_HSE06_unless_they_name_another_method": ["In HSE06 the carrier changes its orbital on the defect between the minima. The curves keep to one orbital, so barriers beyond that change are less sure."]}, "run_times": ["HSE06 relaxation and search for lower electronic states in our DFT code, 3 runs (159 atoms): 23 to 38 s each on one H200.", "HSE06 in our DFT code: both charges' relaxations, the points of both curves, and the searches for lower electronic states (159 atoms): 205 s on one H200.", "HSE06 relaxation of the perfect supercell, and band edges in the primitive cell, in our DFT code (160 atoms): 12 s on one H200.", "HSE06 electron–phonon couplings with the band edges in our DFT code (159 atoms): 124 s on one H200.", "DD-r²SCAN in our DFT code: both charges' relaxations, the points of both curves, and the searches for lower electronic states (159 atoms): 216 s on one H200.", "DD-r²SCAN relaxation of the perfect supercell, and band edges in the primitive cell, in our DFT code (160 atoms): 15 s on one H100.", "HISS in our DFT code: both charges' relaxations, the points of both curves, and the searches for lower electronic states (159 atoms): 229 s on one H200.", "HISS relaxation of the perfect supercell, and band edges in the primitive cell, in our DFT code (160 atoms): 33 s on one H200.", "r²SCAN in our DFT code: both charges' relaxations, the points of both curves, and the searches for lower electronic states (159 atoms): 753 s on 32 vCPUs (AMD EPYC).", "r²SCAN relaxation of the perfect supercell, and band edges in the primitive cell, in our DFT code (160 atoms): 17 s on 32 vCPUs (AMD EPYC)."]}